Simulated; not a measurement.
{"formula": "Ba2Pt4AgSn3", "space_group": "P-4m2", "property": "optical response and colour of a metal", "method": {"name": "r²SCAN", "program": "dft", "known_error": "In our tests on 21 metals, its reflectance near 633 nm missed the measured one by 4 percentage points in the median, but by 19 to 28 in copper, TiN and AuAl₂, and in an earlier test by 38 in VN."}, "notes": ["The spectrum is that of independent particles, without local fields or spin–orbit coupling. The free electrons' damping isn't calculated, but taken as 0.1 eV. The transitions between bands are smeared by 0.1 eV, and their lifetimes, which would smooth peaks and dips, are left out.", "A reflectance is a flat surface's at normal incidence, and the colour is that of its mirror reflection in daylight. They and ε are means over polarisations. The film is free-standing and has that mean ε, and the sunlight is AM1.5G. The sphere is far smaller than the wavelength, and a value for a range is a mean over photon energy.", "The lowest plasmon is taken as the first energy at which ε₁ rises through zero with an ε₂ under 2, or under 5 if that zero is sharp. The strongest peak of energy loss can lie far higher. Over 8 eV ε₁ often grazes zero, so the plasmon can be many eV wide, and another zero could have counted. Its energy hasn't been tested against measurement."], "structure": {"cell": {"a": 4.722, "c": 10.752}, "sites": [["Ba", "2g", 0, 0.5, 0.2522], ["Pt", "1a", 0, 0, 0], ["Pt", "1b", 0.5, 0.5, 0], ["Pt", "2g", 0, 0.5, 0.632], ["Ag", "1c", 0.5, 0.5, 0.5], ["Sn", "1d", 0, 0, 0.5], ["Sn", "2g", 0, 0.5, 0.8804]], "relaxed_in": "r²SCAN", "starting_structure": "a calculated one from the Alexandria database"}, "values": {"unscreened_plasma_energy_of_free_electrons_eV": 4.27, "least_unscreened_plasma_energy_over_polarisations_eV": 3.07, "polarisation_of_plasmon_and_onset": "across c", "lowest_plasmon_eV": 11.43, "interband_onset_eV": null, "reflectance_percent": {"450 nm": 42, "550 nm": 55, "633 nm": 57, "650 nm": 57}, "permittivity_at_633_nm": {"ε1": -4.5, "ε2": 15}, "interband_ε2": {"0.5 eV": 65, "0.75 eV": 38, "1 eV": 27, "1.25 eV": 18, "1.5 eV": 15, "2 eV": 14, "3 eV": 8.6, "5 eV": 6.3}, "plasmonic_quality_−ε1/ε2_at_633_nm": 0.3, "colour_CIELAB": {"L*": 78, "a*": 1, "b*": 13, "C*": 13}, "sunlight_absorbed_by_an_opaque_piece_percent": 41, "daylight_through_a_10_nm_film_percent": 37, "width_of_hyperbolic_range_eV": 0.0, "absorption_of_a_small_sphere_in_water_um2_per_um3": {"400 to 700 nm": 26, "700 to 1350 nm": 7.3}, "mean_interband_ε2_from_800_to_2500_nm": 30}, "ground_state": {"method": "r²SCAN", "program": "dft", "energy_above_hull_meV_per_atom": 38, "magnetic_order": "none"}, "notes_on_the_results": {"notes": ["The free electrons' plasma energy is 4.27 eV (4.8 across c and 3.1 along c). The plasmon is given for light polarised across c, where the crystal conducts best. That polarisation's ε₁ first rises through zero at 1.65 eV, but with an ε₂ of 14 that is too damped to count as a plasmon. The lowest zero that is sharp, or has little loss, is the plasmon at 11.43 eV.", "For light polarised across c, the ε₂ of the transitions between bands is already over 1 at 0.3 eV, the lowest energy that is looked at, so no onset is given. A clear window, in which it stays under 1 just above the plasmon, is looked for only where the plasmon lies under 5 eV.", "At 633 nm, depending on the polarisation, it reflects 54% across c and 63% along c, a contrast of 8 points by the unrounded values.", "The absorption of a small sphere of it in water has no strong, clear peak between 0.5 and 5 eV, but rises to 53 μm² per μm³ by 5 eV. The sphere's plasmon needs ε₁ near −3.5 and a small ε₂.", "From 3.52 eV to 4.44 eV, ε₁ is negative for one polarisation and positive for another, and that is the widest of several such stretches. But to count as hyperbolic it has to be larger in size than ε₂ in both, and no such range is 0.05 eV wide. Within that stretch it comes nearest at 3.62 eV, where ε is −1.1 + 6.7i across c and 0.79 + 4.6i along c."]}, "run_times": {"this_property": ["r²SCAN single point with independent-particle optics (10 atoms, 256 k-points, 128-point k-mesh for the optics, 178 bands, k·p interpolation between the k-points): 2.7 min on 4 vCPUs (AMD EPYC)."]}}